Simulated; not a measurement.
{"formula": "CaB6", "space_group": "Pm-3m", "property": "relaxed structure and ground state", "method": {"name": "r²SCAN", "program": "VASP 6.6.1", "in_general": "The crystal is relaxed with density functional theory in VASP, a plane-wave PAW code, using r²SCAN, a meta-GGA functional, with spin. DFT starts from a learned potential's guess (PET-MAD or PET-OMat) where that lies near the starting structure, and from the starting structure too where the guess goes far. A few collinear magnetic orders are tried wherever a moment survives, and the relaxation keeps the starting symmetry unless such an order lowers it. All this is at 0 K, for perfectly ordered crystals, without zero-point energy, spin–orbit coupling, a Hubbard U or long-range dispersion forces. VASP gives the energies, forces and stresses, and our own optimiser moves the atoms and the cell, with the stress corrected for the finite cutoff."}, "structure": {"cell": {"a": 4.135}, "sites": [["Ca", "1a", 0, 0, 0], ["B", "6f", 0.2016, 0.5, 0.5]], "relaxed_in": "r²SCAN", "starting_structure": "a measured one from the Crystallography Open Database", "before_relaxation": {"space_group": "Pm-3m", "cell": {"a": 4.15}, "sites": [["Ca", "1a", 0, 0, 0], ["B", "6f", 0.2, 0.5, 0.5]]}}, "values": {"volume_Å3_per_atom": 10.1, "density_g_per_cm3": 2.46, "formation_energy_eV_per_atom": -0.48, "cohesive_energy_eV_per_atom": 6.06, "band_gap_eV": 0.0, "magnetic_order": "none"}, "measured": ["Measured at an unlisted temperature: a = 4.150 Å (Zeitschrift für Physikalische Chemie, Abteilung B: Chemie der Elementarprozesse, Aufbau der Materie 19, 314, 1932; COD 1010302). Cells that old were often given in kX units, and so may be 0.2% too short. The relaxed volume is 1.1% smaller. In the measured cell, the relaxed fractional coordinates put every atom within 0.01 Å of its measured place."], "notes_on_the_results": {"notes": ["Relaxed CaB₆: space group Pm-3m, 7 atoms in the primitive cell, 10.10 Å³ per atom, 2.46 g/cm³", "Neighbours: Ca has 24 B at 3.04 Å. B has 5 B (1 at 1.67 and 4 at 1.74 Å) and 4 Ca at 3.04 Å.", "Formation energy: −0.480 eV per atom, from fcc Ca (space group Fm-3m) and α-rhombohedral B (space group R-3m).", "Magnetism: no moments survive from a start with parallel spins.", "Band gap (r²SCAN): none, or under 0.05 eV, as the valence and conduction bands touch or nearly do. The density of states at the Fermi level, averaged over about 0.1 eV, is under 0.02 per eV per atom."]}, "run_times": {"this_calculation": ["VASP, r²SCAN single point, 2 runs (7 atoms): 17 s (5×5×5 k-mesh, spin-polarised, light settings) and 19 s (686 k-points) on 4 vCPUs (AMD EPYC).", "The learned potential PET-OMat, finite-difference Hessian to precondition DFT's relaxation, 2 runs (7 atoms): 10 to 13 s each on 4 vCPUs (Intel Xeon).", "VASP, r²SCAN relaxation, 2 runs (7 atoms, 2 steps): 23 s (128 k-points) and 29 s (7×7×7 k-mesh) on 4 vCPUs (AMD EPYC).", "VASP, r²SCAN single point with band energies (7 atoms, 686 k-points, bands at 305 k-points): 91 s on 4 vCPUs (AMD EPYC).", "Together these used 13 vCPU-minutes."]}}